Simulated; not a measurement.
{"formula": "ZnMoO4", "space_group": "P2_1/c", "property": "orbital make-up of the electronic states", "method": {"name": "r²SCAN, with Löwdin's projections of the states", "program": "our DFT code", "known_error": "In our tests on 61 crystals, our DFT code and VASP agreed within 0.05 eV on a centre and 1 point on a share nine times in ten, but another choice of orbitals often changes a share by 10 to 60% of itself, and typically moves a centre by 0.1 eV, or by 0.3 for an early metal's d and 0.7 for a metal's p."}, "notes": ["Our DFT code projects the states on free atoms' orbitals, made orthogonal by Löwdin's method, and our own script averages over energy, so counts and shares are approximate.", "A shell's centre is the mean energy of the middle 80% of its filled states, over all its element's atoms, and its marks are the means around their 10% and 90% points. Its count includes its share of the bonds, so a formally empty shell has one too.", "What a shell has below the lowest energy that is counted, as in the 2s bands of N, O and F, is left out, so its count can be short.", "In our tests against measurement (in arXiv:1505.05245 and arXiv:2007.11150), r²SCAN put the d states of Zn and Cd 1.6 to 3.2 eV too high.", "Energies are from the valence-band top, and states are counted down to −12 eV, or −17 for Zn 3d. A shell may have gaps between its marks, so its centre is a mean and needn't be a level. Weight in a distant band can pull a mark far out, and the centre too.", "The shares of the highest filled and the lowest empty state are means over any states that are degenerate with them. Those within 0.3 eV can differ, since a flatter band nearby can outweigh that state.", "The rest of the states lies in shells that aren't named, such as most elements' outer s, or in no orbital, as between the atoms. Most metals' empty p shells aren't projected on, so their neighbours' counts and shares take in part of that weight.", "The remaining notes are on the crystal's structure and ground state.", "In a wide-gap oxide of Ti, V, Nb, Ta, Mo or W, the gap in r²SCAN is typically 0 to 15% below the measured edge of absorption, by our tests."], "caution": "The crystal's structure or ground state is in some doubt; see the notes after the results.", "structure": {"cell": {"a": 5.243, "b": 8.404, "c": 8.27, "beta": 113.31}, "sites": [["Zn", "4e", 0.0808, 0.0358, 0.3351], ["Mo", "4e", 0.3553, 0.6967, 0.5675], ["O", "4e", 0.124, 0.6359, 0.0135], ["O", "4e", 0.251, 0.5705, 0.3807], ["O", "4e", 0.3197, 0.5979, 0.7446], ["O", "4e", 0.305, 0.23, 0.3696]], "relaxed_in": "r²SCAN", "starting_structure": "a calculated one from the Alexandria database"}, "values": {"filled_shells": {"Zn 3d": {"electrons_per_atom": 9.9, "centre_eV": -4.0, "lower_mark_eV": -5.2, "upper_mark_eV": -1.8}, "Mo 4d": {"electrons_per_atom": 3.4, "centre_eV": -3.88, "lower_mark_eV": -5.4, "upper_mark_eV": -2.2}, "O 2p": {"electrons_per_atom": 4.9, "centre_eV": -2.33, "lower_mark_eV": -5.1, "upper_mark_eV": -0.5}}, "shares_within_0.3_eV_of_the_valence_band_top_percent": {"O 2p": 82, "Zn 3d": 14, "Mo 4d": 1, "the rest": 2}, "shares_within_0.3_eV_of_the_conduction_band_bottom_percent": {"Mo 4d": 57, "O 2p": 28, "the rest": 15}, "shares_of_the_highest_filled_state_percent": {"O 2p": 79, "Zn 3d": 18, "Mo 4d": 1, "the rest": 2}, "shares_of_the_lowest_empty_state_percent": {"Mo 4d": 58, "O 2p": 25, "the rest": 16}}, "ground_state": {"method": "r²SCAN", "program": "our DFT code", "energy_above_hull_meV_per_atom": 0, "magnetic_order": "none"}, "notes_on_the_results": {"notes": ["The remaining notes are on the crystal's structure and ground state.", "The crystal's relaxation moved far from the starting structure."]}, "run_times": {"this_property": ["Our DFT code, r²SCAN single point with density of states (24 atoms, 60 k-points, 616-point k-mesh for the density of states): 42 s on 16 vCPUs (AMD EPYC)."]}}